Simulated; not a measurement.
{"material": "amorphous SiO₂/largely crystalline HfO₂ with an oxide layer of 75% Ge and 25% Ta", "family": "dipole layers between amorphous silica and largely crystalline hafnia", "design": {"dopant": "Ta", "codopant": "Ge", "share": 75}, "added_cations_1e14_per_cm2": {"Ge": 5.44, "Ta": 1.81}, "method": "Learned potentials made this structure. NEP89 quenched the two films, and PET-MAD relaxed them, and then, with every mass set to 25 u, melted the middle of the stack at 5000 K, held it at 3200 K for 4.5 ps, cooled it to 1400 K in 9 ps and then to 100 K, and relaxed it. r²SCAN at 500 eV (PAW, Γ point, dipole correction) then relaxed it for up to 12 steps, towards 0.12 eV/Å. Atoms tagged 0 stayed where the potentials put them, and those tagged 2 moved as one body. The undoped stacks' and crystalline oxides' values were calculated beforehand in the DFT code, with the same PAW files. A threshold shift is the vacuum step of a blank, which is the same stack with a layer of HfO₂, less this stack's.", "check_against_measurements": "This method missed its check: for six elements, differences between mean shifts were 0.32 V off, where 0.25 was allowed and predicting no change gives 0.44. That supports a large change's direction, and not its size. The other quantities are unchecked. No measured shift was compared for Ge.", "limits": "There is no silicon channel, gate metal or fixed charge, and the layer was put at the interface by hand. The potentials have no explicit long-range electrostatics. PET-MAD's energies favour large dipoles more than r²SCAN's do, so it probably exaggerates differences between layers. The slab's free faces can set its gap. The melt's height is fixed by an assumed volume for each oxide, which the added thickness mostly repeats.", "note": "This is one small glass. Its step scatters from glass to glass by 0.6 to 1.2 V, depending on the layer, so only the mean of many is a prediction. A state's shares are as the DFT code divides it among the atoms, and another division would give other shares.", "zero_of_the_shifts": "The blank only adds HfO₂ to HfO₂, which should shift nothing, yet its vacuum step lies 0.26 ± 0.05 V from that of the stack with no layer, for an unknown cause. So the zero of these shifts is unsure by about that much, and those from the blank were mostly more negative than the measured ones. This layer's mean shift is negative from the blank and positive from the stack with no layer, so the calculation doesn't show which way it moves a threshold.", "threshold_shift_of_all_cells_V": {"mean": -0.209, "standard_error": 0.072, "cells": 126, "mean_from_the_stack_with_no_layer": 0.06}, "r2SCAN": {"vacuum_step_hafnia_less_silica_eV": -1.831, "slab_gap_eV": 3.93, "highest_filled_state_shares": {"Si": 0.0, "O": 0.94, "Hf": 0.06, "Ge": 0.0, "Ta": 0.0}, "lowest_empty_state_shares": {"Si": 0.01, "O": 0.38, "Hf": 0.14, "Ge": 0.02, "Ta": 0.46}, "threshold_shift_V": 0.59, "largest_force_left_eV_per_angstrom": 0.099, "dopants": {"Ge": {"effective_coordination_number": 4.19, "oxygen_bond_angstrom": 1.771, "share_of_its_oxygens_on_Si": 0.25, "share_of_its_oxygens_on_Hf": 0.45}, "Ta": {"effective_coordination_number": 5.29, "oxygen_bond_angstrom": 1.955, "share_of_its_oxygens_on_Si": 0.33, "share_of_its_oxygens_on_Hf": 0.5}}, "Si_O_Si_bridges": 42, "oxygens_on_one_Si": 12, "O_O_bonds": 0}, "structure_from_the_learned_potentials": {"cell_angstrom": [10.5, 10.5, 29.0], "elements": "Si Si O O O O Si Si O Si Si Si O O Si O O O O O Si Si Si O Si Si O O Si Si O Si O O O O O Si Si O O O O O O O O O O O Si O Si O O O Si O O O Si O O O O O O O O Si Si O O O O O Hf Hf Hf O O O Hf O O O O O Hf O Hf O Hf O O O O Hf O O Hf O Hf Hf Hf O O Hf Hf O Hf O O O O O Hf O O O O O Hf Hf Hf O Hf O Hf O O O O O O Hf O O O O O Hf O Hf Ge Ta Ge O O O O O O O O Ge O Ge O O Ta O O O O Ge Ge O O", "tags": "1110111010001000001010101001111100010000111001100100101001011110011001011121111112121222212121211222122211121122221211122121211222111122222211211111111111111111111111111", "positions_angstrom": [[2.347, 8.006, 14.353], [8.108, 1.054, 9.083], [2.154, 5.852, 9.534], [2.651, 1.291, 7.105], [4.732, 9.585, 15.787], [0.16, 1.106, 14.946], [4.113, 9.127, 12.242], [8.625, 1.405, 5.996], [0.96, 7.422, 13.808], [2.862, 2.906, 7.036], [1.826, 6.92, 8.389], [10.411, 3.842, 5.946], [1.902, 9.571, 14.622], [6.499, 3.457, 7.269], [7.624, 4.631, 7.313], [4.256, 3.054, 6.114], [7.015, 5.874, 6.489], [8.949, 10.359, 5.573], [5.423, 8.575, 11.508], [7.37, 8.236, 5.448], [0.208, 0.733, 10.968], [3.783, 0.12, 7.143], [2.264, 4.247, 9.69], [3.461, 9.398, 6.112], [6.893, 7.928, 11.534], [7.291, 8.768, 8.654], [8.755, 1.414, 7.639], [6.804, 6.472, 12.217], [10.4, 3.643, 11.073], [7.51, 3.811, 10.046], [0.377, 2.202, 11.65], [3.144, 4.296, 12.709], [2.096, 7.242, 5.243], [6.136, 8.044, 7.764], [7.091, 1.838, 5.51], [2.126, 5.235, 13.487], [9.135, 4.276, 6.859], [0.604, 6.722, 5.73], [6.324, 7.329, 6.3], [3.176, 3.6, 8.494], [3.087, 2.937, 13.635], [0.278, 10.228, 12.252], [7.193, 2.306, 9.533], [7.843, 4.937, 8.877], [9.776, 2.42, 5.364], [7.468, 7.933, 10.023], [1.594, 8.388, 9.07], [1.421, 3.504, 6.529], [3.222, 7.095, 7.565], [8.831, 3.599, 10.9], [3.409, 7.758, 6.087], [8.639, 8.682, 7.695], [6.14, 5.009, 12.47], [4.869, 7.239, 5.578], [3.034, 9.342, 11.09], [10.0, 7.893, 5.465], [8.78, 8.806, 6.046], [1.393, 0.365, 9.896], [7.026, 10.352, 8.902], [6.34, 4.219, 11.066], [3.454, 2.873, 15.211], [4.543, 5.092, 12.683], [0.708, 3.765, 9.658], [5.224, 0.85, 6.918], [3.758, 9.966, 8.604], [0.052, 4.954, 12.014], [2.825, 3.894, 11.165], [0.204, 5.249, 5.109], [0.657, 6.54, 7.347], [2.465, 9.654, 9.62], [5.748, 2.313, 6.397], [9.288, 0.677, 10.15], [0.668, 0.946, 17.9], [6.031, 4.376, 18.086], [7.96, 2.49, 23.885], [0.646, 4.318, 17.951], [6.168, 4.13, 15.738], [4.785, 4.512, 19.748], [4.787, 7.719, 19.732], [4.037, 6.846, 17.871], [3.008, 7.256, 15.667], [2.71, 5.995, 23.879], [0.16, 7.746, 19.699], [10.402, 2.493, 23.828], [6.38, 9.468, 20.24], [7.962, 5.989, 23.88], [2.703, 9.494, 23.883], [10.355, 7.746, 21.871], [9.106, 7.742, 23.458], [9.148, 6.309, 19.593], [6.519, 9.49, 22.358], [8.376, 4.025, 19.121], [9.107, 0.739, 23.46], [10.118, 3.932, 14.567], [7.633, 4.237, 22.068], [0.817, 5.578, 15.863], [8.65, 10.452, 16.857], [3.854, 0.741, 23.458], [5.106, 0.74, 21.873], [7.635, 0.738, 22.072], [10.3, 0.524, 19.757], [5.106, 7.739, 21.871], [3.854, 7.743, 23.455], [3.856, 4.242, 23.46], [7.593, 9.591, 18.344], [6.107, 8.123, 18.072], [1.183, 7.403, 18.065], [1.27, 5.995, 22.352], [7.568, 5.878, 18.432], [6.33, 6.022, 20.094], [6.52, 5.989, 22.357], [7.634, 7.742, 22.07], [5.106, 4.241, 21.875], [10.357, 0.741, 21.872], [1.074, 9.509, 20.279], [10.402, 5.994, 23.825], [2.225, 6.006, 17.309], [8.521, 5.115, 16.599], [4.678, 1.806, 15.28], [2.384, 7.746, 22.064], [2.385, 0.745, 22.067], [3.787, 9.388, 19.646], [6.519, 2.487, 22.358], [7.207, 2.463, 18.396], [1.267, 9.495, 22.353], [5.895, 2.543, 20.088], [4.917, 0.483, 19.78], [10.398, 9.495, 23.828], [1.27, 2.494, 22.355], [2.708, 2.494, 23.884], [6.987, 8.197, 15.068], [0.81, 2.55, 20.002], [1.028, 5.93, 20.295], [6.955, 2.55, 16.46], [5.144, 9.49, 23.826], [9.107, 4.239, 23.456], [5.15, 2.49, 23.832], [5.152, 5.994, 23.831], [7.955, 9.491, 23.891], [2.384, 4.244, 22.068], [3.783, 6.077, 20.295], [10.204, 4.486, 19.807], [10.356, 4.24, 21.87], [5.024, 7.732, 16.342], [0.366, 10.138, 13.992], [0.245, 5.596, 13.788], [5.165, 0.283, 14.613], [6.146, 0.597, 18.213], [6.39, 6.158, 16.153], [9.047, 6.475, 14.328], [3.087, 4.199, 18.488], [8.416, 7.558, 17.333], [3.318, 1.614, 19.043], [9.238, 9.224, 19.429], [6.696, 4.328, 13.829], [7.811, 9.381, 14.043], [8.5, 1.167, 19.287], [10.076, 4.244, 16.305], [3.592, 8.017, 13.304], [7.865, 8.901, 12.38], [2.025, 2.598, 18.245], [2.306, 2.531, 16.336], [4.403, 0.005, 13.056], [9.456, 9.272, 14.559], [9.475, 2.678, 16.949], [8.105, 6.862, 15.722], [9.936, 1.054, 16.525], [6.893, 0.35, 14.268], [4.157, 4.25, 15.722]]}, "structure_after_r2SCAN": {"cell_angstrom": [10.5, 10.5, 29.0], "elements": "Si Si O O O O Si Si O Si Si Si O O Si O O O O O Si Si Si O Si Si O O Si Si O Si O O O O O Si Si O O O O O O O O O O O Si O Si O O O Si O O O Si O O O O O O O O Si Si O O O O O Hf Hf Hf O O O Hf O O O O O Hf O Hf O Hf O O O O Hf O O Hf O Hf Hf Hf O O Hf Hf O Hf O O O O O Hf O O O O O Hf Hf Hf O Hf O Hf O O O O O O Hf O O O O O Hf O Hf Ge Ta Ge O O O O O O O O Ge O Ge O O Ta O O O O Ge Ge O O", "tags": "1110111010001000001010101001111100010000111001100100101001011110011001011121111112121222212121211222122211121122221211122121211222111122222211211111111111111111111111111", "positions_angstrom": [[2.591, 8.024, 14.252], [8.125, 1.042, 9.082], [2.144, 5.852, 9.532], [2.651, 1.291, 7.105], [4.952, 9.612, 15.641], [0.446, 1.131, 14.82], [4.277, 9.18, 12.135], [8.625, 1.405, 5.996], [1.197, 7.45, 13.71], [2.862, 2.906, 7.036], [1.826, 6.92, 8.389], [10.411, 3.842, 5.946], [2.142, 9.592, 14.508], [6.499, 3.457, 7.269], [7.624, 4.631, 7.313], [4.256, 3.054, 6.114], [7.015, 5.874, 6.489], [8.949, 10.359, 5.573], [5.546, 8.609, 11.346], [7.37, 8.236, 5.448], [0.251, 0.732, 10.916], [3.783, 0.12, 7.143], [2.293, 4.255, 9.684], [3.461, 9.398, 6.112], [7.012, 7.963, 11.479], [7.291, 8.768, 8.654], [8.755, 1.414, 7.639], [6.932, 6.528, 12.199], [10.454, 3.634, 11.051], [7.563, 3.814, 10.039], [0.402, 2.188, 11.63], [3.327, 4.319, 12.64], [2.096, 7.242, 5.243], [6.136, 8.044, 7.764], [7.091, 1.838, 5.51], [2.313, 5.241, 13.435], [9.135, 4.276, 6.859], [0.604, 6.722, 5.73], [6.324, 7.329, 6.3], [3.176, 3.6, 8.494], [3.336, 2.952, 13.545], [0.382, 10.204, 12.172], [7.243, 2.305, 9.556], [7.843, 4.937, 8.877], [9.776, 2.42, 5.364], [7.594, 7.913, 9.979], [1.611, 8.38, 9.096], [1.421, 3.504, 6.529], [3.222, 7.095, 7.565], [8.882, 3.652, 10.908], [3.409, 7.758, 6.087], [8.639, 8.682, 7.695], [6.274, 5.061, 12.422], [4.869, 7.239, 5.578], [3.107, 9.406, 11.077], [10.0, 7.893, 5.465], [8.78, 8.806, 6.046], [1.425, 0.383, 9.837], [7.026, 10.352, 8.902], [6.391, 4.254, 11.03], [3.728, 2.92, 15.11], [4.688, 5.168, 12.654], [0.759, 3.72, 9.639], [5.224, 0.85, 6.918], [3.758, 9.966, 8.604], [0.217, 4.955, 11.943], [2.947, 3.919, 11.119], [0.204, 5.249, 5.109], [0.657, 6.54, 7.347], [2.485, 9.657, 9.615], [5.748, 2.313, 6.397], [9.316, 0.661, 10.131], [1.022, 0.999, 17.774], [6.397, 4.41, 17.954], [8.365, 2.531, 23.746], [0.99, 4.334, 17.831], [6.448, 4.162, 15.657], [5.158, 4.539, 19.616], [5.146, 7.754, 19.595], [4.351, 6.878, 17.76], [3.278, 7.269, 15.548], [3.115, 6.035, 23.74], [0.545, 7.792, 19.557], [10.807, 2.533, 23.689], [6.79, 9.515, 20.104], [8.367, 6.029, 23.741], [3.108, 9.534, 23.744], [10.761, 7.786, 21.732], [9.512, 7.782, 23.319], [9.541, 6.344, 19.464], [6.925, 9.53, 22.219], [8.752, 4.066, 19.018], [9.512, 0.78, 23.321], [10.376, 3.951, 14.478], [8.038, 4.277, 21.929], [1.051, 5.637, 15.769], [8.996, 10.506, 16.757], [4.259, 0.782, 23.319], [5.511, 0.78, 21.734], [8.04, 0.778, 21.933], [10.671, 0.549, 19.628], [5.512, 7.78, 21.732], [4.259, 7.783, 23.316], [4.261, 4.282, 23.321], [7.949, 9.608, 18.216], [6.401, 8.214, 17.914], [1.529, 7.445, 17.909], [1.675, 6.035, 22.213], [7.947, 5.893, 18.333], [6.704, 6.066, 19.963], [6.925, 6.029, 22.218], [8.039, 7.782, 21.931], [5.511, 4.281, 21.736], [10.762, 0.782, 21.733], [1.46, 9.545, 20.141], [10.808, 6.034, 23.686], [2.552, 6.034, 17.162], [8.803, 5.137, 16.494], [4.927, 1.836, 15.194], [2.789, 7.786, 21.925], [2.79, 0.785, 21.928], [4.18, 9.441, 19.56], [6.924, 2.528, 22.219], [7.616, 2.489, 18.233], [1.672, 9.535, 22.214], [6.303, 2.58, 19.958], [5.314, 0.535, 19.64], [10.803, 9.535, 23.688], [1.676, 2.534, 22.216], [3.114, 2.534, 23.745], [7.244, 8.273, 15.019], [1.224, 2.587, 19.887], [1.421, 5.971, 20.153], [7.252, 2.57, 16.317], [5.55, 9.53, 23.686], [9.512, 4.279, 23.316], [5.556, 2.53, 23.693], [5.558, 6.034, 23.692], [8.36, 9.531, 23.752], [2.79, 4.284, 21.929], [4.177, 6.097, 20.192], [10.584, 4.535, 19.684], [10.762, 4.28, 21.731], [5.317, 7.785, 16.218], [0.593, 10.133, 13.896], [0.453, 5.631, 13.694], [5.4, 0.325, 14.491], [6.528, 0.635, 18.074], [6.672, 6.202, 16.028], [9.258, 6.514, 14.217], [3.439, 4.243, 18.373], [8.734, 7.593, 17.23], [3.729, 1.665, 18.889], [9.629, 9.258, 19.28], [6.891, 4.356, 13.735], [8.036, 9.452, 13.965], [8.878, 1.198, 19.182], [10.367, 4.275, 16.212], [3.831, 8.049, 13.206], [7.976, 8.952, 12.311], [2.391, 2.635, 18.141], [2.568, 2.595, 16.221], [4.638, 0.048, 12.938], [9.678, 9.29, 14.475], [9.756, 2.709, 16.865], [8.359, 6.912, 15.625], [10.279, 1.105, 16.418], [7.131, 0.423, 14.182], [4.431, 4.293, 15.628]]}, "run_times": ["melt and quench of 2 cells with the learned potential PET-MAD, 64 runs (169 atoms): 2,138 to 6,758 s each on 4 vCPUs (AMD EPYC, Intel Xeon).", "r²SCAN relaxation, 127 runs (169 atoms): 109 to 902 s each on 16 vCPUs (AMD EPYC, Intel Xeon).", "HSE06 single point, 4 runs (169 atoms): 449 to 876 s each on 16 vCPUs (AMD EPYC, Intel Xeon)."]}